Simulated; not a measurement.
{"step": "CH3CH* → CH2CH* + H*", "face": "NiSi₂(111)", "about": "Part of a network of reactions for the thermal atomic layer deposition of NiSi2 on itself. The slab was cut from the crystal at rev-vdW-DF2's lattice (a = 5.437 Å), and is 10.9 Å thick, with its lowest 50% of atoms held and Si outermost. In rev-vdW-DF2 it had the lowest surface energy of 18 endings of 9 low-index faces that aren't polar, each in its smallest cell, at chemical potentials midway between those of the film's equilibria with its two neighbouring solids. In rev-vdW-DF2's tests of this slab with Cl, CO and an adatom, a finer k-mesh than the energies' moved an energy of adsorption by up to 0.02 eV (2.5%), a wider cell (where the site was the same) by 0.009 eV (1.1%), and more held layers by 0.01 eV (1.2%), where the percentages are of those energies' mean size.", "method": "Plane-wave PAW DFT in our DFT code. rev-vdW-DF2 made the structures and vibrations, from starts that learned potentials proposed, and r²SCAN+rVV10, optB88-vdW and RPBE are single points on those structures. optB88-vdW is close kin to rev-vdW-DF2, so their agreement shows little, and RPBE has no dispersion, so it binds large fragments too weakly. A star marks what is adsorbed. Each fragment is alone in its cell on a clean face, where a film that grows is crowded and rough. Energies are electronic, with no zero-point energy unless they say so. The slab is Ni36Si72, with its lowest 54 atoms held, in a cell of 1.15 nm² by 27.5 Å, with a dipole correction. Its k-mesh is 2×2 shifted for structures and 3×3 shifted for energies, which are extrapolated from a Gaussian smearing of 0.2 eV. Each energy had a search for lower electronic states. rev-vdW-DF2's also tested for a magnet, and the other methods have spin only where it found one. Wavenumbers are with the slab held still, so by the reduced mass the stretch of a bond to one of its atoms is too low, by up to about half where that atom is much the lighter. Reactants and products are each at their lowest found, and apart, from runs that aren't among those timed here. Atoms count as bonded within 1.22 times the sum of their covalent radii plus 0.1 Å, and hollows of different stacking aren't told apart.", "search": "The learned potential PET-MAD began 18 scans and 40 guesses with the bonds half made, and refined the lowest, which it also tried at 24 other places. Another learned potential climbed from 32 copies of the lowest tops. DFT tried 3 of the lowest paths, and a lower one may exist. Moves between sites and conformers are taken to be faster than the step. One calculator jumped between all these structures, which is the likely cause of any warning on its trajectory's energy.", "known_errors": ["Against 15 barriers of small molecules on Ru, Rh, Ir and NiAl, derived from measurements (three are those of functionals that match molecular beams, one of them RPBE), the mean absolute error was 0.41 eV (46% of the mean size) in rev-vdW-DF2, 0.50 (55%) in r²SCAN+rVV10, 0.35 (39%) in optB88-vdW and 0.16 (18%) in RPBE. On average rev-vdW-DF2 put the 7 from the gas 0.56 eV (77%) too low, the 5 splittings on the surface 0.29 eV (31%) too low and the 3 recombinations 0.28 eV (22%) too high. In rev-vdW-DF2, 29 differences between them of over 0.2 eV (0.87 on average) were 58% off, and 86% had the right sign. So rev-vdW-DF2 missed our pass mark (0.2 eV and 25%, with differences under 50% off and 85% right in sign). RPBE met it. Trends between faces are barely tested. No measured case had a halogen, a precursor or a large ligand, or was on Mo or a silicide.", "A random 162 steps were searched again on PET-MAD alone, about three times as hard and from another seed. In rev-vdW-DF2 its top was over 0.1 eV lower (about 14% of a typical barrier) in 24, and that much higher in 11. Only 10 of the lower ones were converged saddles that lead to the products, and those were at most 0.5 eV lower.", "As a test of the program alone, VASP made r²SCAN+rVV10 single points on the same structures for 1099 steps of smaller fragments without spin. Its barriers differed from our DFT code's by a mean 0.004 eV (0.6% of their mean size), and by at most 0.03."], "outcome": "The top is a saddle that was converged on DFT's forces, with a negative curvature along its mode. DFT relaxations from its two sides gave the structures before and after it. Those could stop at 0.05 eV/Å, so either may be a shelf and no true minimum.", "top_above_the_reactants_eV": {"rev-vdW-DF2": 0.62, "r²SCAN+rVV10": 0.59, "optB88-vdW": 0.6, "RPBE": 0.59, "range": "0.03 eV, 5% of their mean size (0.03 eV without RPBE)"}, "reaction_energy_eV": {"rev-vdW-DF2": -0.03, "r²SCAN+rVV10": -0.16, "optB88-vdW": -0.1, "RPBE": -0.16, "range": "0.13 eV, 116% of their mean size (0.13 eV without RPBE)", "signs": "too near zero to tell"}, "rates": {"about": "By transition-state theory, at kT/h over the highest in free energy of the top and the two sides, with no tunnelling, diffusion or count of equivalent paths. Where two fragments meet, a constant is per site, and is to be multiplied by both coverages. The adsorbate's atoms vibrate harmonically on a rigid slab, with imaginary modes and those under 50 cm⁻¹ raised to that, which understates the entropy of what is loosely bound.", "°C": [200, 300, 400], "forward": {"rev-vdW-DF2_zero_point_change_to_the_top_eV": -0.17, "rev-vdW-DF2_prefactor_over_the_top_at_300_°C_per_s": "5.4e+12", "log10_rate_constant_per_s": {"rev-vdW-DF2": [7.9, 8.8, 9.5], "r²SCAN+rVV10": [8.2, 9.1, 9.7], "optB88-vdW": [8.1, 9.0, 9.6], "RPBE": [8.2, 9.0, 9.6], "range": [0.3, 0.3, 0.2], "range_without_RPBE": [0.3, 0.3, 0.2]}}, "backward": {"rev-vdW-DF2_zero_point_change_to_the_top_eV": -0.06, "rev-vdW-DF2_prefactor_over_the_top_at_300_°C_per_s": "1.2e+12", "log10_rate_constant_per_s": {"rev-vdW-DF2": [5.8, 6.9, 7.7], "r²SCAN+rVV10": [4.7, 6.0, 6.9], "optB88-vdW": [5.2, 6.4, 7.2], "RPBE": [4.7, 6.0, 6.9], "range": [1.1, 0.9, 0.8], "range_without_RPBE": [1.1, 0.9, 0.8]}}}, "in_rev-vdW-DF2": {"apart": {"CH3CH*": "C to 1 Ni and 1 Si", "CH2CH*": "C to 1 Si", "H*": "H to 1 Si"}, "along_the_path": {"before": {"eV_against_the_top_on_the_structures_mesh": -0.64, "parting_C3–H5_Å": 1.1, "bonded": "C to 1 Ni and 1 Si"}, "top": {"eV_against_the_top_on_the_structures_mesh": 0.0, "parting_C3–H5_Å": 1.48, "bonded": "C to 1 Si; H to 1 Si"}, "after": {"eV_against_the_top_on_the_structures_mesh": -0.63, "parting_C3–H5_Å": 3.78, "bonded": "C to 1 Si; H to 1 Si"}}, "at_the_top": {"bonds_to_the_slab_Å": {"C1–Si(s)": [1.84], "H5–Si(s)": [1.71]}, "own_bonds_Å": {"C1–H2": 1.1, "C1–C3": 1.4, "C3–H4": 1.1, "C3–H6": 1.1}, "bader_charge_e": -0.95, "bader_charges_e": {"C1": -0.78, "H2": 0.04, "C3": -0.06, "H4": 0.04, "H5": -0.21, "H6": 0.03}, "work_function_eV": {"clean": 4.74, "with_it": 4.56}, "largest_move_of_a_slab_atom_Å": 0.15, "wavenumbers_cm-1": "990i 109 197 276 333 529 568 742 887 960 1103 1175 1227 1339 1455 2938 3014 3053", "structure_Å": "C1 0.00 0.00 1.75; H2 0.96 -0.21 2.24; C3 -1.16 -0.53 2.31; H4 -1.12 -0.97 3.31; H5 -1.54 -1.76 1.58; H6 -2.13 -0.06 2.07; Si(s) 0.10 0.72 0.06; Si(s) -1.78 -2.54 0.08"}}, "run_times": ["a search for a fragment's poses with the learned potential PET-MAD (114 atoms): 366 s on 16 vCPUs (AMD EPYC).", "a search for a step's saddles with the learned potential PET-MAD (114 atoms): 1,571 s on 16 vCPUs (AMD EPYC).", "rev-vdW-DF2 search for a saddle and its ends in our DFT code, with the learned potential PET-MAD choosing the steps, 2 runs (114 atoms): 761 to 1,015 s each on 16 vCPUs (AMD EPYC).", "rev-vdW-DF2 relaxation of a slab in our DFT code (108 atoms): 33 s on 16 vCPUs (AMD EPYC).", "rev-vdW-DF2 single point on a slab in our DFT code, with a search for lower electronic states, 3 runs (108 to 114 atoms): 26 to 483 s each on 16 vCPUs (AMD EPYC).", "r²SCAN+rVV10 single point on a slab in our DFT code, with a search for lower electronic states, 2 runs (108 to 114 atoms): 128 to 287 s each on 16 vCPUs (AMD EPYC, Intel Xeon).", "optB88-vdW single point on a slab in our DFT code, with a search for lower electronic states, 2 runs (108 to 114 atoms): 47 to 100 s each on 16 vCPUs (AMD EPYC).", "RPBE single point on a slab in our DFT code, with a search for lower electronic states, 2 runs (108 to 114 atoms): 45 to 59 s each on 16 vCPUs (AMD EPYC).", "searches for saddles and their ends with a learned potential, and not DFT (114 atoms): 15 s on one shared H100.", "rev-vdW-DF2 force constants of an adsorbate by finite differences in our DFT code (114 atoms): 830 s on 16 vCPUs (AMD EPYC)."]}